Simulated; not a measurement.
{"formula": "Ti4CuZnN2", "space_group": "P-6m2", "property": "electric field gradients and quadrupole couplings", "method": {"name": "r²SCAN", "program": "dft", "known_error": "In our tests on 74 crystals, 83 quadrupole couplings of various elements lay typically 10% from the measured ones, and within 25% four times in five, though small ones can be far off."}, "notes": ["The gradients are for atoms at rest. Vzz is the tensor's principal value of largest size. A coupling is the size of eQVzz/h, for the isotope's tabulated quadrupole moment Q (Stone, IAEA, INDC(NDS)-0833, 2021). A site's number counts its element's sites in the structure's order."], "caution": "Some of these results are doubtful; see the notes after them.", "structure": {"cell": {"a": 2.981, "c": 13.209}, "sites": [["Ti", "2g", 0, 0, 0.3325], ["Ti", "2h", "1/3", "2/3", 0.1591], ["Cu", "1a", 0, 0, 0], ["Zn", "1d", "1/3", "2/3", 0.5], ["N", "2i", "2/3", "1/3", 0.2466]], "relaxed_in": "r²SCAN", "starting_structure": "a calculated one from the Open Quantum Materials Database"}, "values": {"sites": {"Ti1": {"Vzz_1e21_V_per_m2": 1.99, "asymmetry": 0.0, "isotope": "49Ti", "quadrupole_coupling_size_MHz": 11.9, "highest_NQR_line_MHz": 2.54}, "Ti2": {"Vzz_1e21_V_per_m2": 2.07, "asymmetry": 0.0, "isotope": "49Ti", "quadrupole_coupling_size_MHz": 12.4, "highest_NQR_line_MHz": 2.65}, "Cu": {"Vzz_1e21_V_per_m2": -7.44, "asymmetry": 0.0, "Vzz_axis": "along c", "isotope": "63Cu", "quadrupole_coupling_size_MHz": 39.6, "highest_NQR_line_MHz": 19.8}, "Zn": {"Vzz_1e21_V_per_m2": -9.83, "asymmetry": 0.0, "isotope": "67Zn", "quadrupole_coupling_size_MHz": 29.0, "highest_NQR_line_MHz": 8.7}, "N": {"Vzz_1e21_V_per_m2": -0.09, "asymmetry": 0.0, "isotope": "14N", "quadrupole_coupling_size_MHz": 0.046, "highest_NQR_line_MHz": 0.035}}}, "ground_state": {"method": "r²SCAN", "program": "dft", "energy_above_hull_meV_per_atom": 79, "magnetic_order": "none"}, "notes_on_the_results": {"notes": ["By Löwdin's projections, Cu's d orbitals hold 9.67 electrons, and dxy + dx²−y² − (dxz + dyz)/2 − dz² is +0.05, with z along the axis of Vzz. These counts move charge from anions to cations, so they compare only between sites with like neighbours, and to about 0.03 electron. A positive imbalance makes Vzz more positive, but uneven p orbitals, which aren't counted, often outweigh it.", "At Ti1, Ti2, Zn and N, a coarser mesh of k-points may change the gradient by up to a quarter, or by 0.04 × 10²¹ V/m² where it is small."]}, "run_times": {"this_property": ["r²SCAN single point with electric field gradients (8 atoms, 5,103 k-points): 25 s on 16 vCPUs (AMD EPYC).", "r²SCAN single point with electric field gradients (8 atoms, 2,205 k-points): 32 s on 4 vCPUs (AMD EPYC).", "r²SCAN single point (8 atoms, 1,156 k-points): 29 s on 4 vCPUs (AMD EPYC).", "Together these used 11 vCPU-minutes."]}}